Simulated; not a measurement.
{"formula": "La3InTe2", "space_group": "Immm", "property": "plasma frequency and Fermi velocity", "method": {"name": "r²SCAN+rVV10", "program": "The DFT code and BoltzTraP2 26.3.1", "known_error": "In our tests on 28 metals, its plasma frequencies missed the measured ones by 13% in the median and were mostly too high, most of all in the magnets Fe and FeSn, at 1.7 and 2.6 times the measured."}, "notes": ["BoltzTraP2 interpolated the bands from 188 irreducible k-points. The sums over the Fermi surface are at 300 K, without spin–orbit coupling. The plasma frequency is Drude's, unscreened. All electrons are taken to have one mean free path λ, which isn't calculated. Correlations that make electrons heavier are left out."], "structure": {"cell": {"a": 4.497, "b": 6.496, "c": 14.111}, "sites": [["La", "2a", 0, 0, 0], ["La", "4i", 0, 0, 0.3338], ["In", "2d", 0.5, 0, 0.5], ["Te", "4j", 0.5, 0, 0.1677]], "relaxed_in": "r²SCAN+rVV10", "starting_structure": "a calculated one from the Alexandria database"}, "values": {"plasma_frequency_eV": 2.11, "rms_fermi_velocity_1e5_m_per_s": 4.44, "resistivity_times_mean_free_path_1e-16_ohm_m2": 50.4, "lowest_plasma_frequency_eV": 1.76, "highest_plasma_frequency_eV": 2.28, "resistivity_times_mean_free_path_along_best_axis_1e-16_ohm_m2": 41.8, "resistivity_times_mean_free_path_along_worst_axis_1e-16_ohm_m2": 72.5}, "ground_state": {"method": "r²SCAN+rVV10", "program": "dft", "energy_above_hull_meV_per_atom": 26, "magnetic_order": "none"}, "notes_on_the_results": {"notes": ["The plasma frequency is 2.28 eV along a, 2.25 along b and 1.76 along c, with a root mean square of 2.11. On their own k-mesh, these sums have 0.30 states per eV and atom at the Fermi level.", "The resistivity times λ is 41.8 × 10⁻¹⁶ Ω m² along b, 46.0 along a and 72.5 along c, with a harmonic mean of 50.4."]}, "run_times": {"this_property": ["r²SCAN+rVV10 single point with band energies, 3 runs (6 atoms, 240 k-points): from 8 s (bands at 77 k-points) to 12 s (bands at 320 k-points) on 16 vCPUs (AMD EPYC), summing to 29 s.", "BoltzTraP2, band interpolation and Boltzmann transport, 2 runs (6 atoms, 5 bands): 3 s (77 irreducible k-points) and 3 s (188 irreducible k-points) on 4 vCPUs (AMD EPYC).", "Together these used 8.1 vCPU-minutes."]}}